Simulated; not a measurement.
{"formula": "C17H14CoN2O4", "space_group": "P-1", "property": "relaxed structure and formation energy", "method": {"name": "r²SCAN+rVV10", "program": "dft", "known_error": "On molecular and organic crystals with hydrogen in our tests, none with a Hubbard U, it put 14 formation energies 0.1 eV per atom below their measured enthalpies, and made volumes 5% too small, on average. Its competing phases and elements may have used any of our builds. Put on one zero, their energies agreed within 0.13 meV per atom in nine of ten, but about one magnetic run in fifty ended in another state."}, "notes": ["The hull is built from a list of measured and predicted phases of these elements, in the same method. Most of those were relaxed by a learned potential and then loosely by DFT, which in a few left the potential's cell as it was.", "In our tests the cohesive energies of 22 transition metals missed by 0.4 eV per atom on average, and a compound carries its elements' errors in proportion.", "The formation energy leaves out zero-point energy, which matters with so much hydrogen.", "An organic compound can lie far above the hull and still keep, since its bonds change only over high barriers.", "The groups are judged by their atoms' distances, and leave out bonds to metals.", "A label such as N1 counts that element's sites, in the structure's order.", "The formation energy is relative to N₂ molecules, H₂ molecules, ferromagnetic fcc Co (lower in r²SCAN+rVV10 than its usual form), graphite and O₂ molecules.", "Our list of phases has no other structure of this formula, so none was compared.", "Without a U, the gap in r²SCAN+rVV10 of a compound with moments on an open d shell can be several times too narrow.", "r²SCAN+rVV10 can choose the wrong magnetic order, or give one to a crystal that really has none."], "caution": "Some of these results are doubtful; see the notes after them.", "values": {"formation_energy_eV_per_atom": -0.266, "energy_above_hull_meV_per_atom": 151, "cohesive_energy_eV_per_atom": 5.26, "band_gap_eV": 1.76, "gap_is_direct": true, "least_direct_gap_eV": 1.76, "density_g_per_cm3": 1.79, "volume_Å3_per_atom": 9.02, "magnetic_order": "ferromagnetic", "kind_of_order_is_decided_in_this_method": false, "net_moment_μB_per_formula_unit": 3.0, "covalent_groups_of_non_metals_per_formula_unit": {"C14H12N2": 1, "C3H2O4": 1}, "dimensions_of_bonding": 1, "is_polar": false, "nearest_neighbours_Å": {"H–C": 1.08, "C–O": 1.26, "N–C": 1.33, "C–C": 1.36, "N–Co": 2.07}, "neighbours": {"N1 and N2": "2 C at 1.33 to 1.36 Å (119° apart) and 1 Co at 2.07 to 2.09 Å", "H1, H2, H3, H4, H5, H6, H7, H8, H9, H10, H11, H12, H13 and H14": "1 C at 1.08 to 1.10 Å", "Co": "2 N at 2.07 and 2.09 Å and 4 O at 2.13 to 2.17 Å", "C1 and C17": "2 O at 1.26 to 1.27 Å (120° apart) and 1 C at 1.51 Å", "C2 and C4": "3 H at 1.09 to 1.10 Å and 1 C at 1.49 Å", "C3, C7, C8 and C11": "1 N at 1.33 to 1.36 Å and 2 C at 1.41 to 1.49 Å", "C5, C6, C12, C14, C15 and C16": "1 H at 1.08 to 1.09 Å and 2 C at 1.36 to 1.43 Å (C–C–C 119 to 121°)", "C9 and C13": "3 C at 1.41 to 1.43 Å", "C10": "2 H at 1.09 Å (108° apart) and 2 C at 1.51 Å (C–C–C 112°)", "O1, O2, O3 and O4": "1 C at 1.26 to 1.27 Å and 1 Co at 2.13 to 2.17 Å (C–O–Co 88 to 90°)"}, "lowest_mixture_of_other_formulas": [{"formula": "C", "share_of_atoms": 0.447}, {"formula": "NH3·H2O", "space_group": "Pbca", "share_of_atoms": 0.368, "formation_energy_eV_per_atom": -0.675}, {"formula": "H2O", "space_group": "R-3", "share_of_atoms": 0.158, "formation_energy_eV_per_atom": -1.067, "structure_is_from": "the Materials Project"}, {"formula": "Co", "share_of_atoms": 0.026}], "energy_above_that_mixture_meV_per_atom": 151}, "structure": {"cell": {"a": 6.745, "b": 9.352, "c": 10.883, "alpha": 87.63, "beta": 89.48, "gamma": 88.82}, "sites": [["N", "2i", 0.231, 0.1687, 0.4032], ["N", "2i", 0.2451, 0.0718, 0.178], ["H", "2i", 0.1185, 0.224, 0.9883], ["H", "2i", 0.105, 0.4042, 0.603], ["H", "2i", 0.1442, 0.4314, 0.4418], ["H", "2i", 0.1474, 0.0854, 0.8827], ["H", "2i", 0.2249, 0.1807, 0.7095], ["H", "2i", 0.2586, 0.9147, 0.6941], ["H", "2i", 0.2824, 0.4815, 0.9437], ["H", "2i", 0.293, 0.407, 0.7974], ["H", "2i", 0.2687, 0.8492, 0.9441], ["H", "2i", 0.2968, 0.7059, 0.5566], ["H", "2i", 0.2998, 0.6677, 0.1154], ["H", "2i", 0.3088, 0.6151, 0.3452], ["H", "2i", 0.3475, 0.4257, 0.5431], ["H", "2i", 0.3559, 0.181, 0.931], ["Co", "2i", 0.2171, 0.2813, 0.2354], ["C", "2i", 0.0975, 0.587, 0.8094], ["C", "2i", 0.2026, 0.38, 0.5258], ["C", "2i", 0.2226, 0.2223, 0.5146], ["C", "2i", 0.2144, 0.1359, 0.9602], ["C", "2i", 0.2334, 0.1319, 0.6211], ["C", "2i", 0.2528, 0.9862, 0.6129], ["C", "2i", 0.2444, 0.0275, 0.0631], ["C", "2i", 0.2507, 0.0249, 0.3935], ["C", "2i", 0.262, 0.9278, 0.4957], ["C", "2i", 0.2873, 0.5077, 0.8448], ["C", "2i", 0.2591, 0.973, 0.2722], ["C", "2i", 0.268, 0.8816, 0.0386], ["C", "2i", 0.2781, 0.8245, 0.2555], ["C", "2i", 0.285, 0.7805, 0.1335], ["C", "2i", 0.2829, 0.7783, 0.4765], ["C", "2i", 0.2907, 0.7285, 0.3605], ["C", "2i", 0.4691, 0.5931, 0.8125], ["O", "2i", 0.0597, 0.482, 0.2033], ["O", "2i", 0.0953, 0.7222, 0.7949], ["O", "2i", 0.4398, 0.3432, 0.1053], ["O", "2i", 0.469, 0.3998, 0.2973]], "relaxed_in": "r²SCAN+rVV10", "before_relaxation": {"source": "a measured one from the Crystallography Open Database", "space_group": "P-1", "cell": {"a": 6.877, "b": 9.529, "c": 11.149, "alpha": 86.83, "beta": 89.53, "gamma": 89.52}, "sites": [["N", "2i", 0.2379, 0.1661, 0.4024], ["N", "2i", 0.2539, 0.0677, 0.1805], ["H", "2i", 0.119, 0.185, 0.9789], ["H", "2i", 0.1298, 0.3933, 0.5858], ["H", "2i", 0.1574, 0.4137, 0.4462], ["H", "2i", 0.2202, 0.0809, 0.8935], ["H", "2i", 0.2249, 0.166, 0.6896], ["H", "2i", 0.2515, 0.9276, 0.6766], ["H", "2i", 0.2579, 0.5025, 0.9362], ["H", "2i", 0.2641, 0.4309, 0.8131], ["H", "2i", 0.2659, 0.8479, 0.9713], ["H", "2i", 0.2831, 0.7188, 0.5439], ["H", "2i", 0.286, 0.6867, 0.1297], ["H", "2i", 0.2923, 0.6367, 0.3571], ["H", "2i", 0.3391, 0.4104, 0.5304], ["H", "2i", 0.3455, 0.1867, 0.9623], ["Co", "2i", 0.2393, 0.2777, 0.2343], ["C", "2i", 0.08, 0.6001, 0.8114], ["C", "2i", 0.2121, 0.3725, 0.519], ["C", "2i", 0.2276, 0.2173, 0.5107], ["C", "2i", 0.2325, 0.1281, 0.9669], ["C", "2i", 0.2326, 0.128, 0.6146], ["C", "2i", 0.2485, 0.9863, 0.6072], ["C", "2i", 0.2526, 0.0223, 0.0691], ["C", "2i", 0.253, 0.0242, 0.3937], ["C", "2i", 0.2604, 0.9298, 0.4941], ["C", "2i", 0.262, 0.5209, 0.8498], ["C", "2i", 0.262, 0.9726, 0.2747], ["C", "2i", 0.2653, 0.8776, 0.0494], ["C", "2i", 0.2737, 0.8263, 0.2614], ["C", "2i", 0.2765, 0.7819, 0.1433], ["C", "2i", 0.2766, 0.7818, 0.4773], ["C", "2i", 0.2824, 0.7329, 0.3659], ["C", "2i", 0.4472, 0.5983, 0.8163], ["O", "2i", 0.0687, 0.464, 0.2095], ["O", "2i", 0.0786, 0.7304, 0.8017], ["O", "2i", 0.456, 0.3466, 0.1052], ["O", "2i", 0.4924, 0.3945, 0.2882]]}}, "measured": ["Measured at 295 K: a = 6.877 Å, b = 9.529 Å, c = 11.149 Å, α = 86.83°, β = 89.53° and γ = 89.52° (Qiu et al., Acta Crystallographica E, 2010; COD 2227457). The relaxed volume is 6.0% smaller. In the measured cell, the relaxed fractional coordinates put every atom but H within 0.23 Å of its measured place, and every H within 0.52 Å. A measured place of H is often rough, above all where it was found with X-rays, which hardly see H and put it too near the atom that it is bonded to. One C atom's 2 nearest O in the measured crystal lie at a mean of 1.23 Å, and in the relaxed one the same atoms lie at a mean of 1.27 Å. Either the calculation or the measurement may be at fault, since published coordinates are often much less sure than the cell."], "notes_on_the_results": {"notes": ["DFT reaches this structure both by itself and after a learned potential has taken the relaxation's first steps. No distortion of lower symmetry was looked for, except any that an order of spins or orbitals brings, so the crystal may be unstable against one.", "The lowest orders that were compared lie within 1 meV per magnetic atom of each other, so in this method the crystal would order only below about 10 K, if at all, unless other pairs of spins couple more strongly.", "Its volume ends 6% smaller than in the measured structure from which it began. The calculation leaves out thermal and zero-point expansion.", "The strongest bonds, judged by their lengths, form chains, and the shortest contact between those is H–H at 2.12 Å. Between atoms other than H it is C–C at 3.26 Å.", "The magnetic order is undecided, since the lowest states are too close to rank with confidence.", "The band gap is direct, at Γ. Both edges of the gap belong to the minority spin."]}, "run_times": {"relaxation_and_ground_state": ["The learned potential PET-OMat, first guess at the structure, which DFT may not use (76 atoms): 47 s on 4 vCPUs (AMD EPYC).", "r²SCAN+rVV10 single point, 24 runs: from 12 s (76 atoms, 12 k-points, light settings) to 29 s (152 atoms, 8 k-points, spin-polarised, light settings) on 16 vCPUs (AMD EPYC), summing to 8.1 min.", "r²SCAN+rVV10 relaxation, 5 runs (76 atoms, spin-polarised): from 29 s (18 k-points, 2 steps) to 2.2 min (12 k-points, 20 steps) on 16 vCPUs (AMD EPYC), summing to 6.8 min.", "r²SCAN+rVV10 single point with band energies, 2 runs (76 atoms, 60 k-points, spin-polarised): 62 s (bands at 7 k-points) and 92 s (bands at 63 k-points) on 16 vCPUs (AMD EPYC).", "Together these used 4.7 vCPU-hours."]}}